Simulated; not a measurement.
{"formula": "SrAs", "space_group": "P-62m", "property": "Bader charges", "method": {"name": "r²SCAN+rVV10, with Bader's analysis of the density", "program": "our DFT code", "known_error": "In our tests on over 100 crystals, our DFT code's and VASP's mean charges of an element differed by 0.01 e in the median, and by about 0.3 e at most, in perchlorates, where our DFT code's match a calculation with all the electrons."}, "notes": ["A Bader charge is not an oxidation state: in a salt it's usually smaller, and in an alloy it also counts how the atoms share the space.", "Our own script averages the atoms' charges, and gives any maximum of the density on a bond between two like atoms of a non-metal or metalloid to those atoms."], "caution": "The crystal's structure or ground state is in some doubt; see the notes after the results.", "structure": {"cell": {"a": 8.27, "c": 6.186}, "sites": [["Sr", "3f", 0.3117, 0, 0], ["Sr", "3g", 0.6461, 0, 0.5], ["As", "2e", 0, 0, 0.2979], ["As", "4h", "1/3", "2/3", 0.2076]], "relaxed_in": "r²SCAN+rVV10", "starting_structure": "a calculated one from the Materials Project"}, "values": {"mean_charges_e": {"Sr": 1.41, "As": -1.41}, "mean_basin_volumes_Å3": {"Sr": 21.0, "As": 40.1}}, "ground_state": {"method": "r²SCAN+rVV10", "program": "our DFT code", "energy_above_hull_meV_per_atom": 0, "magnetic_order": "none"}, "notes_on_the_results": {"notes": ["The remaining notes are on the crystal's structure and ground state.", "In r²SCAN+rVV10, a gap as narrow as this crystal's is often half the real one, or less."]}, "run_times": {"this_property": ["Our DFT code, r²SCAN+rVV10 single point with Bader charges (12 atoms, 150 k-points): 43 s on 4 vCPUs (AMD EPYC)."]}}